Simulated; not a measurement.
{"title": "Infrared bands before and after a step. SiH₃Cl(g) → SiH₃* + Cl*, at the two atoms of one dimer (bare Ge and bare Ge) on otherwise H-covered Si(001)-2×1", "sort": "dissociative adsorption", "process": "epitaxy on Si from the vapour, or its doping, pretreatment or contamination", "equation": "SiH₃Cl(g) → SiH₃* + Cl*", "surface": "H-covered Si(001)-2×1: rows of dimers, eight to a cell. Each dangling bond bears H, except at the reacting site. The site is the two atoms of one dimer (Ge and Ge), which are bare. What it costs to uncover a site isn't counted. In the equation, * marks a group on the surface.", "molecules": ["chlorosilane"], "series": [{"series": "dissociative adsorption, as the reaction changes (crystal: Si; face: (001)-2×1; cover of the other sites: H; at the two atoms of one dimer (bare Ge and bare Ge))", "what_changes": "the reaction", "here": "SiH₃Cl(g) → SiH₃* + Cl*"}, {"series": "dissociative adsorption, as the site's atoms change (reaction: SiH₃Cl(g) → SiH₃* + Cl*; crystal: Si; face: (001)-2×1; cover of the other sites: H; site: the two atoms of one dimer)", "what_changes": "the site's atoms", "here": "at the two atoms of one dimer (bare Ge and bare Ge)"}, {"series": "dissociative adsorption, as the site changes (reaction: SiH₃Cl(g) → SiH₃* + Cl*; crystal: Si; face: (001)-2×1; cover of the other sites: H; site's atoms: Ge and Ge)", "what_changes": "the site", "here": "at the two atoms of one dimer (bare Ge and bare Ge)"}], "method": {"structures": "The slab has 7 atomic layers, and was built at the bulk's r²SCAN+rVV10 lattice constants. Its lowest two layers are held, as is the underside's ending of H. The top's reconstruction and cover were chosen, and weren't tested against others. A learned potential (or in a few steps a rule) proposed the step's product, and r²SCAN+rVV10 in our DFT code relaxed it and the surface before the step. Lower forms may exist. The group at Si159 after the step was first turned by half a turn about its bond to Ge12, from the top of its torsion. The periodic cell is 15.37 by 15.37 Å at 90°, with about 10 Å of vacuum along z. For this record each method relaxed all but the 64 held atoms again, in that same cell, by our quasi-Newton optimiser on VASP's forces, to 0.015 eV/Å unless a doubt says otherwise.", "dft": "Plane-wave PAW DFT in VASP 6.6.1, with a cutoff of 520 eV, the single k-point (0.25, 0.25), Gaussian smearing of 0.02 eV, a dipole correction, and no spin unless a note says so. A value is r²SCAN+rVV10's unless it names another method.", "vibrations": "Each method's force constants are from central differences of its forces, at ±0.03 Å, or ±0.015 Å for an H on C, N, O, F or another H. Only the atoms whose positions are listed move: the added and the reacting groups, some other groups whose bond to H the step stretches, shortens or turns, and some of the atoms that hold them. The others are held in place, and atoms that a translation of the slab relates share their constants.", "bands": "A band gathers nearby modes with one assignment, and gives their summed intensity and their mean wavenumber, weighted by the intensities of r²SCAN+rVV10's modes. Another method's modes, and those with every moving H replaced by D, are matched by overlap, and left out where that is poor. Modes under 300 cm⁻¹ aren't given, nor the slab's own, nor most that are dark because like groups move out of phase. A band's coupling is the kinetic energy that the held neighbours would have as free masses, as a share of its own. It's stated from 4%, where the band is less sure, and the band is left out from 8%, or from 30% for a ligand's own motion. Some that are given still lie among the slab's own phonons, and would mix with them.", "assignments": "Our code makes the assignments, by each bond's share of the potential energy and the bends' kinetic energies. Shares are rough for bends, and for bonds in a ring or a bridge, so a name with a share under half is unsure too. “On” lists a group's bonded neighbours, and a dash says nothing of a bond's order. Symmetric and antisymmetric compare a bridge's bonds to like atoms, and otherwise the like bonds of the atom that is named first. A force constant is the Cartesian one between the bond's two atoms, along the bond, and not a valence one.", "intensities": "An intensity is the usual double-harmonic one, per mole of cells, for only the named directions of the field. The normal one is from the slope of the whole cell's dipole, so it includes the slab's screening, and is that for a field in the vacuum. That slope is found from the forces in fields of ±0.1 V/Å. The in-plane one sums both directions, from PBEsol's Born charges by perturbation theory, with no dipole correction. These are rough on so few k-points, and what their sum misses zero by is taken off the slab's own heavy atoms.", "anharmonicity": "“With anharmonicity” is an estimate for stretches of H, which takes each bond as a Morse oscillator whose exponent is from DFT's forces at ±0.06 Å, with one exponent for all of a carbon's H. It's rough for hydrogen-bonded groups."}, "known_errors": ["Against 31 measured bands of groups on semiconductors, r²SCAN+rVV10's wavenumbers (with anharmonicity for stretches of H, and otherwise harmonic) are a median 0.6% off, or 12 cm⁻¹, with 12 too high. 30 are within 6%, and the worst is 7% off. Of 23 differences of 20 cm⁻¹ or more between like bands, 23 have the right sign, and their median error is 30%. That passed our marks, which were a median of 2.5%, nine in ten within 6%, four signs in five, and differences to 50%.", "Intensities weren't checked on surfaces. In 21 measured bands of 8 small gases, r²SCAN+rVV10's are a median 18% off, and lie between 0.7 and 1.6 times the measured ones, which are themselves unsure by 10 to 20%.", "On 10 structures, letting one more shell of atoms move moved the bands above 1200 cm⁻¹ by a median of under 0.1% (at most 0.9%), and moved or split the lower ones by a median 0.7% (at most 7.4%). The former's intensities of over 10 km/mol changed by a median of under 1% (at most 87%).", "On 10 structures, a cutoff of 800 eV with finer grids (or on a metal a finer k-mesh and semicore shells) moved the bands above 1200 cm⁻¹ by a median 0.4% (at most 0.9%), and moved or split the lower ones by a median 0.2% (at most 2.1%). The former's intensities of over 10 km/mol changed by a median 3% (at most 25%).", "Wavenumbers are unscaled, and are for this one structure at rest, with its periodic images moving in phase. Overtones, Fermi resonances, line widths, temperature, other conformers and sites, and coupling to groups that are held are all left out."], "after_the_step": {"moving_atoms": "Ge₂SiH₃Cl", "modes_given": "10 of 21", "bands": [{"assignment": "antisymmetric Si–H stretch of SiH₃ on Ge", "at": "Si159", "modes": 2, "harmonic_per_cm": {"r²SCAN+rVV10": 2227, "rev-vdW-DF2": 2159, "PBEsol": 2161}, "range_per_cm": [2223, 2230], "with_anharmonicity_per_cm": 2150, "harmonic_with_D_per_cm": 1609, "bond_Å": {"r²SCAN+rVV10": 1.483, "rev-vdW-DF2": 1.494, "PBEsol": 1.497}, "force_constant_eV_per_Å2": 16.9}, {"assignment": "symmetric Si–H stretch of SiH₃ on Ge", "at": "Si159", "modes": 1, "harmonic_per_cm": {"r²SCAN+rVV10": 2206, "rev-vdW-DF2": 2134, "PBEsol": 2132}, "with_anharmonicity_per_cm": 2129, "harmonic_with_D_per_cm": 1569, "bond_Å": {"r²SCAN+rVV10": 1.484, "rev-vdW-DF2": 1.496, "PBEsol": 1.499}, "force_constant_eV_per_Å2": 16.8}, {"assignment": "antisymmetric deformation of SiH₃ on Ge", "at": "Si159", "modes": 2, "harmonic_per_cm": {"r²SCAN+rVV10": 936, "rev-vdW-DF2": 904, "PBEsol": 886}, "range_per_cm": [933, 939], "harmonic_with_D_per_cm": 671, "normal_intensity_km_per_mol": {"r²SCAN+rVV10": 0.7, "rev-vdW-DF2": 1.8, "PBEsol": 1.5}}, {"assignment": "umbrella of SiH₃ on Ge", "at": "Si159", "modes": 1, "harmonic_per_cm": {"r²SCAN+rVV10": 849, "rev-vdW-DF2": 820, "PBEsol": 796}, "harmonic_with_D_per_cm": 630}, {"assignment": "rock of SiH₃ on Ge", "at": "Si159", "modes": 2, "harmonic_per_cm": {"r²SCAN+rVV10": 507, "rev-vdW-DF2": 487, "PBEsol": 479}, "harmonic_with_D_per_cm": 380, "normal_intensity_km_per_mol": {"r²SCAN+rVV10": 0.5, "rev-vdW-DF2": 0.8, "PBEsol": 0.8}}, {"assignment": "Ge–Cl stretch of Cl on Ge", "at": "Cl160", "modes": 1, "harmonic_per_cm": {"r²SCAN+rVV10": 373, "rev-vdW-DF2": 354, "PBEsol": 368}, "harmonic_with_D_per_cm": 369, "bond_Å": {"r²SCAN+rVV10": 2.2, "rev-vdW-DF2": 2.221, "PBEsol": 2.198}, "force_constant_eV_per_Å2": 10.8}, {"assignment": "Ge–Si stretch of SiH₃ on Ge", "at": "Si159", "modes": 1, "harmonic_per_cm": {"r²SCAN+rVV10": 354, "rev-vdW-DF2": 339, "PBEsol": 345}, "harmonic_with_D_per_cm": 342, "normal_intensity_km_per_mol": {"r²SCAN+rVV10": 0.2, "rev-vdW-DF2": 0.2, "PBEsol": 0.1}, "in_plane_intensity_km_per_mol": {"PBEsol": 0.1}, "bond_Å": {"r²SCAN+rVV10": 2.37, "rev-vdW-DF2": 2.387, "PBEsol": 2.373}, "force_constant_eV_per_Å2": 8.7}], "agreement": "rev-vdW-DF2's wavenumbers lie a mean 3.8% below r²SCAN+rVV10's, and it agrees on the order of 4 of 4 pairs of bands 20 to 200 cm⁻¹ apart. PBEsol's wavenumbers lie a mean 3.9% below r²SCAN+rVV10's, and it agrees on the order of 4 of 4 pairs of bands 20 to 200 cm⁻¹ apart."}, "difference_spectrum": {"about": "r²SCAN+rVV10's harmonic spectrum of the moving groups alone, after the step less before, for a field along the normal, with Gaussian lines 20 cm⁻¹ wide at half height. These are its largest peaks above 1000 cm⁻¹ that come from the bands given, each as the km/mol of one line of the same height. A band that only shifts makes a loss beside a gain, though one of the two can be too low or too weak to be listed. Gases aren't included. Nor are any groups that were held, whose intensities can change by as much or more, as an adsorbate screens or turns them.", "peaks": [{"per_cm": 2207, "mostly": "symmetric Si–H stretch of SiH₃ on Ge"}]}, "notes": ["No bands were calculated before the step, where the reacting site has only bare atoms."], "run_times": ["r²SCAN+rVV10 relaxation in VASP, after a rough warm-up in PBEsol (163 atoms): 3,449 s on 32 vCPUs (AMD EPYC).", "r²SCAN+rVV10 force constants and dipole derivatives by finite differences in VASP, after a rough warm-up in PBEsol, 2 runs (163 atoms): 11,119 to 12,070 s each on 32 vCPUs (AMD EPYC).", "r²SCAN+rVV10 forces in two fields along the normal in VASP, after a rough warm-up in PBEsol (163 atoms): 1,030 s on 32 vCPUs (Intel Xeon).", "rev-vdW-DF2 relaxation in VASP, after a rough warm-up in PBEsol (163 atoms): 1,903 s on 16 vCPUs (Intel Xeon).", "rev-vdW-DF2 force constants and dipole derivatives by finite differences in VASP, after a rough warm-up in PBEsol (163 atoms): 15,461 s on 16 vCPUs (AMD EPYC).", "rev-vdW-DF2 forces in two fields along the normal in VASP, after a rough warm-up in PBEsol (163 atoms): 1,142 s on 16 vCPUs (Intel Xeon).", "PBEsol relaxation in VASP, after a rough warm-up in PBEsol (163 atoms): 946 s on 16 vCPUs (AMD EPYC).", "PBEsol force constants and dipole derivatives by finite differences in VASP, after a rough warm-up in PBEsol (163 atoms): 9,658 s on 16 vCPUs (AMD EPYC).", "PBEsol Born charges by perturbation theory in VASP, after a rough warm-up in PBEsol (163 atoms): 2,560 s on 16 vCPUs (Intel Xeon).", "PBEsol forces in two fields along the normal in VASP, after a rough warm-up in PBEsol (163 atoms): 700 s on 16 vCPUs (AMD EPYC)."]}